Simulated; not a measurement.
{"formula": "CaAu4Al3", "space_group": "P4/mmm", "property": "plasma frequency and Fermi velocity", "method": {"name": "r²SCAN", "program": "The DFT code and BoltzTraP2 26.3.1", "known_error": "In our tests on 28 metals, its plasma frequencies missed the measured ones by 13% in the median and were mostly too high, most of all in the magnets Fe and FeSn, at 1.7 and 2.6 times the measured."}, "notes": ["BoltzTraP2 interpolated the bands from 324 irreducible k-points. The sums over the Fermi surface are at 300 K, without spin–orbit coupling. The plasma frequency is Drude's, unscreened. All electrons are taken to have one mean free path λ, which isn't calculated. Correlations that make electrons heavier are left out."], "values": {"plasma_frequency_eV": 6.12, "rms_fermi_velocity_1e5_m_per_s": 9.07, "resistivity_times_mean_free_path_1e-16_ohm_m2": 12.6, "lowest_plasma_frequency_eV": 3.67, "highest_plasma_frequency_eV": 7.03, "resistivity_times_mean_free_path_along_best_axis_1e-16_ohm_m2": 9.82, "resistivity_times_mean_free_path_along_worst_axis_1e-16_ohm_m2": 28.6}, "structure": {"cell": {"a": 4.396, "c": 8.127}, "sites": [["Ca", "1a", 0, 0, 0], ["Au", "4i", 0, 0.5, 0.3189], ["Al", "1b", 0, 0, 0.5], ["Al", "2h", 0.5, 0.5, 0.1599]], "relaxed_in": "r²SCAN", "starting_structure": "a calculated one from the Alexandria database"}, "ground_state": {"method": "r²SCAN", "program": "dft", "energy_above_hull_meV_per_atom": 111, "magnetic_order": "none"}, "notes_on_the_results": {"notes": ["The plasma frequency is 7.03 eV in the ab plane and 3.67 along c, with a root mean square of 6.12. On their own k-mesh, these sums have 0.34 states per eV and atom at the Fermi level.", "The resistivity times λ is 9.82 × 10⁻¹⁶ Ω m² in the ab plane and 28.6 along c, with a harmonic mean of 12.6."]}, "run_times": {"this_property": ["r²SCAN single point with band energies, 2 runs (8 atoms, 294 k-points): 22 s (bands at 60 k-points) and 23 s (bands at 135 k-points) on 4 vCPUs (Intel Xeon).", "r²SCAN single point with band energies, 3 runs (8 atoms, 294 k-points): from 9 s to 17 s (both of those: bands at 320 k-points) on 16 vCPUs, summing to 39 s.", "BoltzTraP2, band interpolation and Boltzmann transport, 3 runs (8 atoms, 6 bands): from 12 s (60 irreducible k-points) to 16 s (135 irreducible k-points) on 4 vCPUs (AMD EPYC), summing to 43 s.", "Together these used 16 vCPU-minutes."]}}